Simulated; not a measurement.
{"formula": "CaWO4", "space_group": "P2_1/c", "property": "Bader charges", "method": {"name": "r²SCAN, with Bader's analysis of the density", "program": "our DFT code", "known_error": "In our tests on over 100 crystals, our DFT code's and VASP's mean charges of an element differed by 0.01 e in the median, and by about 0.3 e at most, in perchlorates, where our DFT code's match a calculation with all the electrons."}, "notes": ["A Bader charge is not an oxidation state: in a salt it's usually smaller, and in an alloy it also counts how the atoms share the space.", "Our own script averages the atoms' charges, and gives any maximum of the density on a bond between two like atoms of a non-metal or metalloid to those atoms.", "The values leave out spin–orbit coupling.", "The remaining notes are on the crystal's structure and ground state.", "The gap in r²SCAN is typically 20 to 30% too narrow, by our tests."], "caution": "The crystal's structure or ground state is in some doubt; see the notes after the results.", "structure": {"cell": {"a": 5.855, "b": 4.983, "c": 5.572, "beta": 108.23}, "sites": [["Ca", "2a", 0, 0, 0], ["W", "2d", 0.5, 0, 0.5], ["O", "4e", 0.1941, 0.1431, 0.4031], ["O", "4e", 0.3954, 0.7207, 0.6969]], "relaxed_in": "r²SCAN", "starting_structure": "a calculated one from the Alexandria database"}, "values": {"mean_charges_e": {"Ca": 1.63, "W": 3.17, "O": -1.2}, "mean_basin_volumes_Å3": {"Ca": 12.0, "W": 8.7, "O": 14.1}}, "ground_state": {"method": "r²SCAN", "program": "our DFT code", "energy_above_hull_meV_per_atom": 141, "magnetic_order": "none"}, "notes_on_the_results": {"notes": ["The remaining notes are on the crystal's structure and ground state.", "The crystal lies 141 meV per atom above another structure of this formula, a measured one (COD 9009627) in space group I4_1/a."]}, "run_times": {"this_property": ["Our DFT code, r²SCAN single point with Bader charges (12 atoms, 252 k-points): 20 s on 4 vCPUs (AMD EPYC)."]}}